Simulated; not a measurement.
{"formula": "NaIn2AlCl6", "space_group": "P-3m1", "property": "spin–orbit splittings at the band edges", "method": {"name": "r²SCAN with spin–orbit coupling", "program": "dft", "known_error": "In our tests on 11 semiconductors with no atom heavier than tellurium, r²SCAN's split-off energies were typically 5% under the measured ones (in Carrier and Wei, arXiv:cond-mat/0403409), while its gaps are usually too narrow, and its spin splittings have had only one test against measurement (Sakano et al., arXiv:1205.3005)."}, "notes": ["The bands, and so the gap, were made self-consistent with spin–orbit coupling, with no atom moved.", "The crystal has an inversion, which with time reversal keeps every level twofold, so no band's spins are split.", "The remaining notes are on the crystal's structure and ground state.", "The gap of a halide in r²SCAN+rVV10 is typically 25 to 35% too narrow, by our tests."], "values": {"r²SCAN_gap_without_the_coupling_eV": 4.06, "r²SCAN_gap_with_the_coupling_eV": 4.03, "valence_top_at": "M", "conduction_bottom_at": "M", "valence_spin_splitting_meV": 0, "valence_spin_splitting_coefficient_α_eV_Å": 0, "conduction_spin_splitting_meV": 0, "conduction_spin_splitting_coefficient_α_eV_Å": 0}, "structure": {"cell": {"a": 6.872, "c": 6.59}, "sites": [["Na", "1a", 0, 0, 0], ["In", "2d", "1/3", "2/3", 0.3472], ["Al", "1b", 0, 0, 0.5], ["Cl", "6i", 0.1603, 0.8397, 0.704]], "relaxed_in": "r²SCAN+rVV10", "starting_structure": "a calculated one from the Alexandria database"}, "ground_state": {"method": "r²SCAN+rVV10", "program": "dft", "energy_above_hull_meV_per_atom": 38, "magnetic_order": "none"}, "notes_on_the_results": {"notes": ["Without the coupling, neither edge is a threefold level that lies clear of the other bands, so no split-off energy is given."]}, "run_times": {"this_property": ["r²SCAN single point, 2 runs (10 atoms): 13 s (48 k-points) and 14 s (180 k-points) on 4 vCPUs (Intel Xeon).", "r²SCAN single point with band energies, 2 runs (10 atoms, 48 k-points): 9 s (bands at 6 k-points) and 31 s (bands at 39 k-points) on 4 vCPUs (Intel Xeon).", "r²SCAN+SOC single point with band energies (10 atoms, 48 k-points, with a search for the band edges over many further k-points): 8 s on 16 vCPUs (Intel Xeon).", "Together these used 6.6 vCPU-minutes."]}}